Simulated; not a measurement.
{"formula": "Tl2HgPdCl6", "space_group": "C2/m", "property": "electric field gradients and quadrupole couplings", "method": {"name": "r²SCAN+rVV10", "program": "dft", "known_error": "These runs use's own PAW data, which differ from the ground state's."}, "notes": ["The gradients are for atoms at rest. Vzz is the tensor's principal value of largest size. A coupling is the size of eQVzz/h, for the isotope's tabulated quadrupole moment Q (Stone, IAEA, INDC(NDS)-0833, 2021). A site's number counts its element's sites in the structure's order.", "Spin–orbit coupling is left out, which can move the gradients at and beside Tl and Hg. In our tests it moved some heavy elements' by next to nothing, and Bi's in Bi₂Se₃ by over half.", "We haven't compared a gradient at Tl and Hg with measurement, so the known error doesn't cover it.", "The remaining notes are on the crystal's structure and ground state.", "In our tests on compounds of Rh, Ir, Pd, Pt or Au with oxygen or a halogen, the gap in r²SCAN+rVV10 was typically 30 to 50% narrower than HSE06's, which may itself be too wide."], "structure": {"cell": {"a": 11.612, "b": 6.852, "c": 7.857, "beta": 118.26}, "sites": [["Tl", "4i", 0.2178, 0, 0.7061], ["Hg", "2a", 0, 0, 0], ["Pd", "2d", 0, 0.5, 0.5], ["Cl", "4i", 0.2272, 0, 0.1363], ["Cl", "8j", 0.0519, 0.2621, 0.3384]], "relaxed_in": "r²SCAN+rVV10", "starting_structure": "a calculated one from the Alexandria database"}, "values": {"sites": {"Tl": {"Vzz_1e21_V_per_m2": -2.34, "asymmetry": 0.54}, "Hg": {"Vzz_1e21_V_per_m2": -53.0, "asymmetry": 0.14, "Vzz_axis": "towards a neighbouring Cl", "isotope": "201Hg", "quadrupole_coupling_size_MHz": 496, "highest_NQR_line_MHz": 249}, "Pd": {"Vzz_1e21_V_per_m2": null}, "Cl1": {"Vzz_1e21_V_per_m2": 22.5, "asymmetry": 0.02, "isotope": "35Cl", "quadrupole_coupling_size_MHz": 44.4, "highest_NQR_line_MHz": 22.2}, "Cl2": {"Vzz_1e21_V_per_m2": 16.9, "asymmetry": 0.12, "isotope": "35Cl", "quadrupole_coupling_size_MHz": 33.4, "highest_NQR_line_MHz": 16.7}}}, "ground_state": {"method": "r²SCAN+rVV10", "program": "dft", "energy_above_hull_meV_per_atom": 21, "magnetic_order": "none"}, "notes_on_the_results": {"notes": ["In 10²¹ V/m², Vzz comes out as −21.2 (asymmetry 0.02) at Pd. That isn't given as a value, since it's what is left of large parts that cancel, on which our codes have disagreed."]}, "run_times": {"this_property": ["r²SCAN+rVV10 single point with electric field gradients (10 atoms, 144 k-points): 22 s on 4 vCPUs (Intel Xeon)."]}}